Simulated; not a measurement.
{"formula": "Ca2AuSb", "space_group": "Fm-3m", "property": "band gap under pressure", "method": {"name": "r²SCAN+rVV10, from cells of slightly less and more volume with the shape and atoms relaxed, at 0 K", "program": "dft", "known_error": "In our tests of r²SCAN on nine mostly stiff crystals without moments, the gap's dE/d ln V was on average 1.0 eV from the measured one and its dE/dP 7 meV per GPa, though a soft crystal's error per GPa can be many times that."}, "notes": ["The remaining notes are on the crystal's structure and ground state.", "The ground state's two gaps alone don't show whether spin–orbit coupling has inverted the bands.", "Without spin–orbit coupling, a narrow gap in r²SCAN+rVV10 of a compound of Sb, Te, Hg or Tl can be too wide as well as too narrow.", "With spin–orbit coupling a gap in r²SCAN+rVV10 is usually too narrow, unless the bands are inverted, so it needn't be nearer the real one than the gap without."], "caution": "Some of these results are doubtful; see the notes after them.", "structure": {"cell": {"a": 7.446}, "sites": [["Ca", "8c", 0.25, 0.25, 0.25], ["Au", "4a", 0, 0, 0], ["Sb", "4b", 0.5, 0.5, 0.5]], "relaxed_in": "r²SCAN+rVV10", "starting_structure": "a calculated one from the Open Quantum Materials Database"}, "values": {"gap_slope_with_pressure_meV_per_GPa": null, "gap_slope_with_log_volume_eV": null, "least_direct_gap_slope_with_log_volume_eV": null, "hydrostatic_bulk_modulus_GPa": 51.2}, "ground_state": {"method": "r²SCAN+rVV10", "program": "dft", "energy_above_hull_meV_per_atom": 43, "band_gap_eV": 0.48, "band_gap_with_spin_orbit_eV": 0.1, "magnetic_order": "none"}, "notes_on_the_results": {"notes": ["With 2% less and more volume (steps of 0.02 in ln V), and the shape and atoms relaxed, the pressure changes by +1.07 and −0.98 GPa, which is a bulk modulus of 51.2 GPa.", "The r²SCAN+rVV10 gap changes by −51 meV when squeezed and by +2 meV when stretched. Those make no single slope. The squeezed side alone gives a dE/d ln V of 2.54 eV and the stretched side 0.11, and neither counts as a result.", "The least direct gap changes by −50 meV when squeezed and by +2 meV when stretched. Those make no single slope. The squeezed side alone gives a dE/d ln V of 2.49 eV and the stretched side 0.11, and neither counts as a result.", "Spin–orbit coupling more than halves the gap in r²SCAN+rVV10, so these values, which leave it out, may be far off.", "The remaining notes are on the crystal's structure and ground state.", "Another structure of this formula, one from our own calculations in space group P2_1/m, lies 42 meV per atom below the crystal."]}, "run_times": {"this_property": ["r²SCAN+rVV10 relaxation in a fixed cell, 3 runs (4 atoms, 7×7×7 k-mesh, 1 step): 7 to 9 s each on 4 vCPUs (AMD EPYC), summing to 23 s.", "r²SCAN+rVV10 single point with band energies, 3 runs (4 atoms, 6×6×6 k-mesh, bands at 22 k-points): 6 to 7 s each on 4 vCPUs (AMD EPYC), summing to 19 s.", "Together these used 2.8 vCPU-minutes."]}}